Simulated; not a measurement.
{"formula": "La6Ir2PtN", "space_group": "P2_1/c", "property": "plasma frequency and Fermi velocity", "method": {"name": "r²SCAN", "program": "The DFT code and BoltzTraP2 26.3.1", "known_error": "In our tests on 28 metals, its plasma frequencies missed the measured ones by 13% in the median and were mostly too high, most of all in the magnets Fe and FeSn, at 1.7 and 2.6 times the measured."}, "notes": ["BoltzTraP2 interpolated the bands from 6088 irreducible k-points. The sums over the Fermi surface are at 300 K, without spin–orbit coupling. The plasma frequency is Drude's, unscreened. All electrons are taken to have one mean free path λ, which isn't calculated. Correlations that make electrons heavier are left out."], "structure": {"cell": {"a": 6.931, "b": 7.427, "c": 12.335, "beta": 122.12}, "sites": [["La", "4e", 0.1256, 0.0627, 0.2665], ["La", "4e", 0.2773, 0.6638, 0.0787], ["La", "4e", 0.4071, 0.1892, 0.0659], ["Ir", "4e", 0.3025, 0.0986, 0.7638], ["Pt", "2a", 0, 0, 0], ["N", "2d", 0.5, 0, 0.5]], "relaxed_in": "r²SCAN", "starting_structure": "a calculated one from the Alexandria database"}, "values": {"plasma_frequency_eV": 1.78, "rms_fermi_velocity_1e5_m_per_s": 2.01, "resistivity_times_mean_free_path_1e-16_ohm_m2": 34.3, "lowest_plasma_frequency_eV": 1.68, "highest_plasma_frequency_eV": 1.91, "resistivity_times_mean_free_path_along_best_axis_1e-16_ohm_m2": 30.6, "resistivity_times_mean_free_path_along_worst_axis_1e-16_ohm_m2": 38.5}, "ground_state": {"method": "r²SCAN", "program": "dft", "energy_above_hull_meV_per_atom": 66, "magnetic_order": "none"}, "notes_on_the_results": {"notes": ["The plasma frequency is 1.91 eV at 4° from a, 1.74 at 4° from the normal to the ab plane and 1.68 along b, with a root mean square of 1.78. On their own k-mesh, these sums have 0.81 states per eV and atom at the Fermi level.", "The resistivity times λ is 30.6 × 10⁻¹⁶ Ω m² at 8° from a, 34.7 at 8° from the normal to the ab plane and 38.5 along b, with a harmonic mean of 34.3."]}, "run_times": {"this_property": ["r²SCAN single point with band energies, 21 runs (20 atoms, 90 k-points): from 36 s (bands at 45 k-points) to 4.3 min (bands at 732 k-points) on 16 vCPUs (Intel Xeon), summing to 55 min.", "BoltzTraP2, band interpolation and Boltzmann transport, 5 runs (20 atoms, 11 bands): from 2 s (45 irreducible k-points) to 25 s (2,198 irreducible k-points) on 4 vCPUs (AMD EPYC), summing to 37 s.", "BoltzTraP2, band interpolation and Boltzmann transport (20 atoms, 11 bands, 6,088 irreducible k-points): 94 s on 32 vCPUs (AMD EPYC).", "Together these used 16 vCPU-hours."]}}